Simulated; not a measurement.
{"formula": "SrCu2F6", "space_group": "C2/m", "property": "Bader charges", "method": {"name": "r²SCAN+U (U = 3 eV on Cu), with Bader's analysis of the density", "program": "our DFT code", "known_error": "In our tests on over 100 crystals, our DFT code's and VASP's mean charges of an element differed by 0.01 e in the median, and by about 0.3 e at most, in perchlorates, where our DFT code's match a calculation with all the electrons."}, "notes": ["A Bader charge is not an oxidation state: in a salt it's usually smaller, and in an alloy it also counts how the atoms share the space.", "Our own script averages the atoms' charges, and gives any maximum of the density on a bond between two like atoms of a non-metal or metalloid to those atoms.", "The remaining notes are on the crystal's structure and ground state.", "In our tests on five chlorides and bromides, the gap in r²SCAN with a U was up to 1.5 eV too narrow. We have tested no fluoride, whose gap may be several eV too narrow.", "r²SCAN+U can choose the wrong magnetic order, or give one to a crystal that really has none.", "With a U, an order of the d orbitals can distort a crystal far more than it really does."], "values": {"mean_charges_e": {"Sr": 1.76, "Cu": 1.44, "F": -0.77}, "mean_basin_volumes_Å3": {"Sr": 17.7, "Cu": 9.0, "F": 15.3}}, "structure": {"cell": {"a": 5.592, "b": 8.789, "c": 5.224, "beta": 94.15}, "sites": [["Sr", "2a", 0, 0, 0], ["Cu", "4h", 0, 0.3313, 0.5], ["F", "4i", 0.368, 0, 0.2914], ["F", "8j", 0.1632, 0.1852, 0.7168]], "relaxed_in": "r²SCAN+U (U = 3 eV on Cu)", "starting_structure": "a calculated one from the Alexandria database"}, "ground_state": {"method": "r²SCAN+U", "program": "our DFT code", "energy_above_hull_meV_per_atom": 32, "magnetic_order": "antiferromagnetic"}, "notes_on_the_results": {"notes": ["The remaining notes are on the crystal's structure and ground state.", "The crystal's relaxation began in space group P-31m with 9 atoms in the primitive cell, and didn't keep that symmetry."]}, "run_times": {"this_property": ["Our DFT code, r²SCAN+U single point with Bader charges (18 atoms, 150 k-points, spin-polarised): 37 s on 16 vCPUs (AMD EPYC)."]}}